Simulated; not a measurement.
{"material": "amorphous Si₉₃O₇ at 2.376 g/cm³", "family": "covalent amorphous films", "design": {"base": "Si", "second": "O", "second_percent": 7, "third": null, "third_percent": 0, "fourth": null, "fourth_percent": 0, "packing": 101}, "nominal_atomic_percent": {"O": 7.0, "Si": 93.0}, "method": "One cell of this glass, which learned potentials quenched from the melt and DFT then relaxed. One cell's values scatter about the glass's. Springs hindered gas molecules from forming while it was hot, and where there is Si they also hinder any O from bonding to C or H. The density is an input. So fast a quench leaves far more dangling bonds than a real film has, and the composition may really crystallise or unmix. VASP then calculated the cells in r²SCAN+rVV10 at one k-point, without spin. A learned potential proposes how the ions follow a strain or a field, and directions in which it slides are pinned. That can leave one cell's modulus a fifth too high. The moduli are Voigt's averages, an upper bound. Neighbours are counted within 0.4 Å of the sum of their covalent radii but not across four-membered rings, and their means are over the atoms other than hydrogen. The mean bond length averages each kind of bond's median, and leaves out bonds to hydrogen. The formation energy is from the elements' crystals and molecules, with no correction. The electrons' responses are plain r²SCAN's. The spectrum is of independent electrons on a finer mesh, with the empty bands raised by HSE06's shift. The index is at 633 nm, from ε∞ in a finite field, with that spectrum's dispersion.", "check_against_measurements": {"summary": "Against measurements on deposited films, at their measured densities, this method's mean error, and its root-mean-square error in a change, were: Young's modulus 15% high and 31% (9 cases, and 4 with no value); index 31% high and 76% (10 cases, and 7 with no value); dielectric constant κ 4% low and 23% (13 cases, and 1 with no value). Over amorphous materials of all sorts, they were 1% high and 2% for 50 bond lengths, and 1% high and 13% for 53 coordination numbers. The index did no better than predicting no change. No formation energy or thermal conductivity was compared.", "properties": {"Young's modulus": {"bar": "missed, with an error in a change of 31%, against a bar of 22% and 143% for predicting no change", "least_change_taken_as_resolved": "37%"}, "dielectric constant κ": {"bar": "missed, with an error in a change of 23%, against a bar of 15% and 40% for predicting no change", "least_change_taken_as_resolved": "27%"}, "mean bond length": {"bar": "missed, with an error in a change of 2.7% among films, against a bar of 2% and 22% for predicting no change", "least_change_taken_as_resolved": "4%"}, "mean coordination number": {"bar": "missed, with an error in a change of 13% (15% among films), against a bar of 10% and 69% for predicting no change", "least_change_taken_as_resolved": "17%"}}, "failed": {"refractive index": "an error in a change of 76%, against a bar of 3.5% and 18% for predicting no change"}}, "atoms_in_the_cell": {"O": 7, "Si": 93}, "density_g_per_cm3": 2.376, "youngs_modulus_gpa": 112.68, "mean_coordination": 3.8, "mean_bond_length_angstrom": 2.297, "formation_energy_ev_per_atom": -0.003, "pressure_gpa": 1.303, "bulk_modulus_gpa": 72.679, "shear_modulus_gpa": 45.377, "failures": [], "structure_from_the_learned_potential": {"cubic_cell_side_angstrom": 12.394, "positions_angstrom": {"O": [[11.792, 3.626, 1.903], [11.026, 1.046, 2.059], [0.599, 5.622, 3.248], [12.061, 5.98, 0.825], [10.402, 5.734, 2.825], [1.132, 7.903, 1.863], [8.562, 0.441, 1.827]], "Si": [[10.452, 8.62, 1.874], [7.793, 0.277, 6.874], [6.071, 3.04, 10.357], [5.216, 4.655, 3.612], [11.191, 10.582, 0.933], [10.527, 7.521, 5.615], [0.638, 10.218, 8.225], [1.775, 2.867, 5.368], [4.076, 0.365, 7.218], [12.045, 3.685, 6.007], [7.544, 4.336, 6.794], [10.895, 2.9, 7.912], [5.826, 1.296, 3.606], [2.286, 3.589, 8.698], [11.794, 5.205, 2.224], [6.986, 9.88, 1.994], [8.79, 7.856, 0.3], [3.216, 9.207, 10.921], [1.771, 3.188, 10.927], [6.377, 0.753, 10.368], [11.772, 2.264, 2.834], [10.986, 9.268, 4.107], [0.77, 6.294, 10.23], [1.561, 1.54, 3.488], [2.217, 1.703, 7.281], [10.038, 11.766, 9.57], [10.404, 2.73, 4.676], [3.244, 10.364, 0.602], [10.309, 5.1, 8.495], [2.47, 5.403, 11.504], [4.559, 10.187, 9.348], [3.147, 6.311, 6.439], [5.312, 7.206, 6.745], [11.497, 11.982, 6.247], [7.711, 9.841, 12.112], [9.846, 3.649, 11.761], [10.021, 7.765, 10.726], [4.186, 6.947, 10.812], [9.903, 10.388, 11.433], [7.628, 7.609, 3.133], [8.262, 3.642, 9.967], [2.388, 7.824, 4.89], [8.375, 8.001, 9.032], [3.658, 1.724, 2.449], [4.625, 4.003, 8.8], [9.208, 8.868, 7.035], [0.601, 0.199, 7.911], [8.609, 4.219, 4.755], [1.741, 6.778, 2.909], [1.092, 11.171, 1.22], [4.428, 8.553, 4.031], [3.834, 0.28, 0.593], [10.949, 5.513, 10.661], [5.098, 7.06, 0.622], [11.984, 2.152, 11.442], [12.242, 7.642, 0.853], [7.046, 12.235, 2.171], [5.505, 6.192, 8.907], [3.852, 10.448, 7.069], [5.42, 3.408, 6.699], [6.888, 9.742, 9.818], [6.004, 3.093, 0.266], [8.607, 2.541, 7.879], [2.791, 1.069, 11.081], [5.544, 9.431, 5.889], [9.371, 6.281, 4.003], [9.646, 0.623, 5.426], [1.439, 5.75, 8.015], [5.831, 1.22, 5.982], [4.789, 9.104, 1.801], [12.307, 8.298, 11.01], [6.059, 0.711, 0.268], [7.891, 5.686, 8.721], [3.692, 4.276, 5.376], [7.963, 4.013, 1.095], [7.74, 10.363, 5.869], [1.931, 11.645, 3.348], [11.518, 1.202, 9.391], [3.204, 5.81, 1.285], [0.35, 10.709, 4.744], [4.333, 0.125, 9.541], [1.106, 10.173, 10.466], [4.273, 3.831, 1.653], [5.858, 6.747, 4.422], [7.789, 11.851, 9.101], [11.777, 5.876, 6.81], [0.8, 12.348, 11.612], [7.111, 3.311, 3.275], [9.33, 10.978, 4.164], [7.29, 6.301, 1.172], [10.01, 12.164, 2.162], [10.761, 10.418, 7.799], [1.773, 9.633, 6.276]]}}, "structure_relaxed_by_dft": {"cubic_cell_side_angstrom": 12.394, "positions_angstrom": {"O": [[11.781, 3.578, 1.897], [11.019, 0.996, 2.087], [0.57, 5.598, 3.208], [12.028, 5.946, 0.792], [10.363, 5.678, 2.783], [1.105, 7.875, 1.82], [8.533, 0.438, 1.813]], "Si": [[10.415, 8.594, 1.88], [7.743, 0.05, 6.78], [6.081, 3.114, 10.359], [5.252, 4.633, 3.623], [11.176, 10.557, 0.966], [10.542, 7.489, 5.597], [0.643, 10.092, 8.232], [1.859, 2.831, 5.346], [4.097, 0.393, 7.244], [12.131, 3.638, 5.94], [7.575, 4.56, 6.885], [11.234, 2.806, 7.933], [5.82, 1.31, 3.644], [2.251, 3.587, 8.697], [11.765, 5.163, 2.19], [6.968, 9.908, 1.961], [8.778, 7.835, 0.266], [3.161, 9.214, 10.923], [1.759, 3.181, 10.939], [6.388, 0.829, 10.351], [11.73, 2.238, 2.864], [11.016, 9.264, 4.121], [0.772, 6.314, 10.173], [1.537, 1.526, 3.478], [2.214, 1.695, 7.298], [10.038, 11.705, 9.531], [10.375, 2.735, 4.718], [3.196, 10.33, 0.611], [10.389, 4.938, 8.399], [2.373, 5.397, 11.556], [4.548, 10.184, 9.361], [3.166, 6.307, 6.379], [5.307, 7.235, 6.708], [11.538, 11.981, 6.276], [7.713, 9.826, 12.092], [9.851, 3.698, 11.79], [10.001, 7.75, 10.679], [4.04, 6.957, 10.831], [9.936, 10.369, 11.432], [7.616, 7.62, 3.078], [8.251, 3.893, 10.051], [2.372, 7.808, 4.853], [8.349, 8.078, 9.013], [3.645, 1.711, 2.45], [4.588, 4.015, 8.819], [9.206, 8.84, 6.994], [0.677, 0.095, 7.931], [8.593, 4.271, 4.812], [1.715, 6.76, 2.885], [1.075, 11.141, 1.286], [4.409, 8.518, 3.981], [3.801, 0.254, 0.602], [10.944, 5.503, 10.563], [5.077, 7.06, 0.577], [12.003, 2.108, 11.448], [12.191, 7.613, 0.841], [7.0, 12.257, 2.155], [5.281, 6.277, 8.916], [3.865, 10.474, 7.063], [5.514, 3.441, 6.765], [6.885, 9.818, 9.815], [6.006, 3.098, 0.274], [8.925, 3.026, 7.997], [2.803, 1.084, 11.074], [5.503, 9.437, 5.827], [9.364, 6.287, 3.962], [9.66, 0.633, 5.532], [1.459, 5.75, 7.966], [5.876, 1.241, 6.027], [4.784, 9.094, 1.766], [12.305, 8.303, 11.006], [6.015, 0.723, 0.255], [7.556, 5.869, 8.901], [3.766, 4.249, 5.406], [7.969, 4.005, 1.146], [7.728, 10.284, 5.766], [1.992, 11.646, 3.387], [11.579, 1.078, 9.413], [3.215, 5.807, 1.308], [0.386, 10.717, 4.755], [4.351, 0.132, 9.56], [1.059, 10.202, 10.481], [4.277, 3.821, 1.665], [5.873, 6.739, 4.399], [7.791, 11.931, 9.074], [11.808, 5.811, 6.748], [0.84, 12.36, 11.71], [7.144, 3.291, 3.335], [9.403, 11.012, 4.215], [7.273, 6.29, 1.14], [9.964, 12.138, 2.182], [10.777, 10.363, 7.766], [1.801, 9.613, 6.274]]}}, "run_times": ["melt and quenches on learned NEPs in LAMMPS, and an anneal on PET-MAD-S 1.6, 6 runs (100 atoms): 2,596 to 4,026 s each on 4 vCPUs (AMD EPYC).", "r²SCAN+rVV10 relaxation in VASP, 6 runs (100 atoms): 386 to 3,046 s each on 16 vCPUs (AMD EPYC, Intel Xeon).", "r²SCAN response to a field in VASP, 4 runs (100 atoms): 1,372 to 2,718 s each on 16 vCPUs (AMD EPYC).", "r²SCAN+rVV10 force constants in VASP, 4 runs (100 atoms): 910 to 1,575 s each on 16 vCPUs (AMD EPYC).", "r²SCAN+rVV10 elastic constants in VASP, 6 runs (100 atoms): 1,148 to 1,793 s each on 16 vCPUs (AMD EPYC, Intel Xeon).", "HSE06 levels in VASP, 4 runs (100 atoms): 149 to 424 s each on 16 vCPUs (AMD EPYC).", "r²SCAN optical spectrum in VASP, 4 runs (100 atoms): 818 to 1,618 s each on 16 vCPUs (AMD EPYC, Intel Xeon)."]}